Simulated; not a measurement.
{"property": "formation energy and charge levels of a defect in a 2D semiconductor or insulator", "host": "monolayer GeS (puckered)", "formula": "GeS", "defect": "In on a site of Ge", "symbol": "In_Ge", "series": ["Atoms on a site of Ge, in monolayer GeS, with what is put in changing", "Monolayers with In on the site of a cation, with the host changing"], "method": "Plane-wave PAW DFT in our DFT code, on a free-standing monolayer that repeats only in its plane, with no symmetry and no vibrations. r²SCAN+rVV10 made 67 rough relaxations in a cell of 48 sites at one k-point, from different sites, remade bonds, random moves and net spins, and from the lowest neutral shapes among 120 relaxations in the learned potential PET-MAD and in another. r²SCAN+rVV10 relaxed the lowest few at each charge in the main cell of 100 sites at Γ, and HSE06, which has no dispersion here, relaxed the lowest few of those, and each charge's shape at the next. r²SCAN+rVV10 also tried HSE06's lowest. rev-vdW-DF2 relaxed only r²SCAN+rVV10's lowest, or failing that HSE06's. Each of these three functionals has its own lattice, which is held. Forces were brought under 0.025 eV/Å. The charges from −2 to +2 were tried. The screened hybrid is a single point on HSE06's structure. It is r²SCAN with a share of exact exchange that follows the sheet's calculated screening, from 12% at short range to 100% at long range. Spin–orbit coupling is only in the values that name it, which are single points with any moment along the normal. Each listed charge's lowest state in the main cell was tested by our DFT code's search for lower electronic states. A charged cell is corrected to a lone defect by our own form of the dielectric-slab correction (after Komsa and others, Phys. Rev. X 4, 031044), with r²SCAN+rVV10's static polarisabilities and the far atoms' potentials.", "lab_check_and_known_error": "This kind missed its lab check for levels, sites and ionisation energies, and passed it for the type of doping. The levels were measured by tunnelling in Mo and W dichalcogenides on substrates, while these sheets are free, and are themselves uncertain by 0.1 to 0.35 eV. With spin–orbit shifts added, HSE06's one-electron levels missed 21 measured depths by 0.30 eV on average (14% of the gap, against a mark of 10%), mostly by being shallower, and ordered 87% of clearly different pairs rightly. Its charge transition levels missed 12 by 0.29 eV (15%), the screened hybrid's by 0.27 (14%), and both ordered only 55% rightly. HSE06 had the measured type of doping in 24 of 26 cases, and the site, shape or spin in 10 of 14, some of them measured on thicker crystals, and two hosts' ionisation energies missed by 3% on average. Before doubtful measurements were set aside those were 25 of 29, 10 of 15 and, for three hosts, 6%. No formation energy was checked against a measurement. In r²SCAN+rVV10, and mostly in Mo and W dichalcogenides, a cell about twice as large moved formation energies and levels by 0.02 eV on average (under 1% of the mean energy or gap), though a shallow carrier's can move by 0.2. In that functional VASP repeated 49 formation energies to 0.02 eV on average (0.7% of their mean size), and 99 levels to under 0.01 eV (0.3% of the gap). In 59 cases from across this kind, a search with three times the starts found an HSE06 state that was over 0.1 eV lower (4% of a typical gap) at 10 of 195 charges, by up to 0.85 eV, though at none in a Mo or W dichalcogenide.", "definitions": "A defect counts as named while its guests stay near their sites and no other atom leaves its own by most of a bond. Other defects of the same atoms, such as swaps, weren't searched in full. Charge transition levels are thermodynamic, between the lowest shapes and spins found at each charge, and include the weakly screened energy of charging a sheet in vacuum. Of the band gaps, only the screened hybrid's and G₀W₀'s have that energy too, so a level just beyond another method's edge (a negative depth) can be inside a free sheet's gap. The screened hybrid's depths can be a few tenths of an eV too large, as its gap is mostly wider than G₀W₀'s and lacks spin–orbit coupling. A substrate or a dielectric would narrow the gap, and make donors and acceptors shallower. A carrier spreads over the cell if its mean weight on the outer half of the atoms is over 60% of that on all. A charge that is only such a carrier isn't counted, and a method that doesn't hold a charge has no value for its levels. A defect that is positive at mid-gap acts as a donor, and one that is negative as an acceptor, while a neutral one may still be a deep trap. There two charges are given where a level lies within 0.1 eV, and a neutral defect's spread carrier counts as given up. The screening length is 2π times the in-plane polarisability. One-electron levels are Kohn–Sham eigenvalues above that method's valence band, aligned by the far atoms with no charge correction. They're among the ten bands on either side of the last filled one, less those that spread over the cell. Without spin or spin–orbit coupling each holds two electrons. HSE06's solid reservoirs have r²SCAN+rVV10's cells, which are scaled to its own minimum unless they hold layers, chains or molecules. In a limit that is rich in one of the host's elements, the monolayer sets the other's, and no further compound is considered. A method in which the monolayer is unstable against its elements has no such limits. Heights count from the bent sheet, and nearest atoms are in Å from the defect's middle, with z along the normal. Moments are Hirshfeld's. A small v is a vacancy.", "notes": ["At the charge +2, r²SCAN+rVV10 didn't hold a further hole at the defect.", "At the charge -2, r²SCAN+rVV10 didn't hold a further electron at the defect."], "host_values": {"lattice_constants_Å": {"HSE06": [3.543, 4.653], "r²SCAN+rVV10": [3.533, 4.606], "rev-vdW-DF2": [3.67, 4.376]}, "bonds_in_HSE06_Å": {"Ge–S": [2.4, 2.41]}, "band_gap_eV": {"HSE06": 2.46, "screened hybrid": 3.46, "r²SCAN+rVV10": 1.98, "rev-vdW-DF2": 1.65, "r²SCAN+rVV10 with spin–orbit coupling": 1.96, "G₀W₀ from r²SCAN, on HSE06's structure": 3.44}, "valence_band_from_the_vacuum_eV": {"HSE06": -5.59, "screened hybrid": -6.14, "r²SCAN+rVV10": -5.34, "rev-vdW-DF2": -5.16, "r²SCAN+rVV10 with spin–orbit coupling": -5.34}, "static_screening_length_in_r²SCAN+rVV10_Å": 34.8, "carriers_trapped_by_the_perfect_sheet": {"about": "In the same cells and methods, the sheet with no defect was searched for a pair of holes or of electrons that traps itself, from joined atoms and broken bonds, and in HSE06 for a single carrier, from a few distortions. A positive depth means that they are lower trapped than in the band, and a negative one that the state is metastable. No barrier to trapping was calculated, and none of this was checked against a measurement.", "states": [{"carriers": "an electron", "structure_in_HSE06": "No bond is made or broken. The sheet bends by 0.1 Å across the cell. The largest moment is 0.28 μB, on Ge.", "transition": "(0/-1)", "below_the_conduction_band_eV": {"HSE06": -0.33, "screened hybrid": 0.19}}, {"carriers": "two electrons", "structure_in_HSE06": "One S lies 0.87 Å outwards and 0.64 Å sideways from a site of S, with 2 Ge at 2.31 Å. From it, that site's other neighbours are 1 Ge at 3.06 Å. Of the host's atoms, these have drawn apart: Ge–S from 2.41 to 3.12 Å and Ge–S from 2.41 to 3.13 Å. The sheet bends by 0.4 Å across the cell.", "transition": "(0/-2)", "below_the_conduction_band_eV": {"HSE06": -0.29, "screened hybrid": 0.2, "r²SCAN+rVV10": -0.5}}, {"carriers": "a hole", "structure_in_HSE06": "No bond is made or broken. The sheet bends by 0.2 Å across the cell. The largest moment is 0.40 μB, on Ge.", "transition": "(+1/0)", "above_the_valence_band_eV": {"HSE06": -0.45, "screened hybrid": 0.01}}, {"carriers": "two holes", "structure_in_HSE06": "One S lies 0.40 Å outwards and 1.13 Å sideways from a site of S, with 3 Ge at 2.27, 2.50 and 2.58 Å. From it, that site's other neighbours are 1 Ge at 4.03 Å. The sheet bends by 0.5 Å across the cell.", "transition": "(+2/0)", "above_the_valence_band_eV": {"HSE06": -0.61, "screened hybrid": -0.24, "r²SCAN+rVV10": -0.97}}]}, "formation_energy_eV_per_formula_unit": {"HSE06": -0.44, "r²SCAN+rVV10": -0.32, "rev-vdW-DF2": -0.46}}, "formation_energy_when_neutral_eV": {"from solid In (I4/mmm) and diamond-structure Ge": {"HSE06": 0.19, "r²SCAN+rVV10": 0.07, "rev-vdW-DF2": 0.31}, "on the two limits": "They are lower bounds, since a guest's own compounds with the host's elements may form first, which can raise them by several eV.", "Ge-rich, with In from solid In (I4/mmm)": {"HSE06": 0.19, "r²SCAN+rVV10": 0.07, "rev-vdW-DF2": 0.31}, "S-rich, with In from solid In (I4/mmm)": {"HSE06": -0.25, "r²SCAN+rVV10": -0.26, "rev-vdW-DF2": -0.15}}, "charge_with_the_Fermi_level_at_mid_gap": {"HSE06": "0 or -1", "screened hybrid": "0 or -1", "r²SCAN+rVV10": "0 or -1", "rev-vdW-DF2": "-1"}, "charges_stable_within_the_gap": {"HSE06": [1, 0, -1], "screened hybrid": [1, 0, -1]}, "charge_transition_levels": [{"transition": "(+1/0)", "from_the_vacuum_eV": {"HSE06": -5.0, "screened hybrid": -5.19, "r²SCAN+rVV10": -5.06, "rev-vdW-DF2": -4.83, "r²SCAN+rVV10 with spin–orbit coupling": -5.06}, "above_the_valence_band_eV": {"HSE06": 0.59, "screened hybrid": 0.95, "r²SCAN+rVV10": 0.28, "rev-vdW-DF2": 0.33, "r²SCAN+rVV10 with spin–orbit coupling": 0.28}, "below_the_conduction_band_eV": {"HSE06": 1.87, "screened hybrid": 2.51, "r²SCAN+rVV10": 1.7, "rev-vdW-DF2": 1.33, "r²SCAN+rVV10 with spin–orbit coupling": 1.68}}, {"transition": "(0/-1)", "from_the_vacuum_eV": {"HSE06": -4.41, "screened hybrid": -4.43, "r²SCAN+rVV10": -4.38, "rev-vdW-DF2": -4.46, "r²SCAN+rVV10 with spin–orbit coupling": -4.37}, "above_the_valence_band_eV": {"HSE06": 1.18, "screened hybrid": 1.71, "r²SCAN+rVV10": 0.96, "rev-vdW-DF2": 0.69, "r²SCAN+rVV10 with spin–orbit coupling": 0.96}, "below_the_conduction_band_eV": {"HSE06": 1.28, "screened hybrid": 1.75, "r²SCAN+rVV10": 1.02, "rev-vdW-DF2": 0.96, "r²SCAN+rVV10 with spin–orbit coupling": 0.99}}], "agreement_of_the_methods": "HSE06, r²SCAN+rVV10 and rev-vdW-DF2 agree on the sign of the formation energy from the elements, and span 0.24 eV, or 77% of the largest. HSE06, screened hybrid, r²SCAN+rVV10 and rev-vdW-DF2 agree on its charge at mid-gap, though a level lies close to there. From the vacuum, the 4 functionals' (+1/0) levels span 0.36 eV, or 15% of HSE06's gap. From the vacuum, the 4 functionals' (0/-1) levels span 0.08 eV, or 3% of HSE06's gap.", "states": [{"charge": 1, "method": "HSE06", "net_spin_μB": 0, "structure": "One In lies 0.61 Å inwards and 0.36 Å sideways from a site of Ge, with 5 S at 2.45, 2.48 (×2) and 2.95 (×2) Å. The sheet bends by 0.5 Å across the cell.", "Bader_charges_e": ["In +1.35"], "one_electron_levels_in_the_gap_eV": {"HSE06": ["1.58: empty, 44% on S, 32% on In, 25% on Ge"], "r²SCAN+rVV10 with spin–orbit coupling": ["1.07 (×2): empty"]}, "charge_correction_eV": 0.65, "nearest_atoms": ["In 0.00 0.00 0.29", "S -1.81 -1.62 0.81", "S 1.81 -1.62 0.81", "S 0.00 0.61 -2.08", "S 1.67 2.41 0.50", "S -1.68 2.42 0.50", "Ge 1.93 2.12 -1.90", "Ge -1.93 2.13 -1.90", "Ge -1.78 -2.67 -1.43", "Ge 1.78 -2.67 -1.43", "Ge -3.67 -0.11 0.88", "Ge 3.67 -0.11 0.88"]}, {"charge": 0, "method": "HSE06", "net_spin_μB": 1, "structure": "One In lies 0.05 Å inwards and 0.11 Å sideways from a site of Ge, with 3 S at 2.57 Å.", "largest_moments_μB": ["In 0.54", "S 0.09", "S 0.09", "S 0.08"], "Bader_charges_e": ["In +0.98"], "one_electron_levels_in_the_gap_eV": {"HSE06": ["0.21: up, filled, 48% on S, 40% on In, 13% on Ge", "1.56: down, empty, 47% on In, 41% on S, 11% on Ge"], "r²SCAN+rVV10 with spin–orbit coupling": ["0.17: filled", "1.12: empty"]}, "nearest_atoms": ["In 0.00 0.00 1.24", "S -1.90 -1.72 1.15", "S 1.90 -1.72 1.15", "S 0.00 0.72 -1.21", "S -1.77 2.91 0.91", "S 1.77 2.91 0.91", "Ge 3.64 -0.08 1.30", "Ge -3.64 -0.08 1.30"]}, {"charge": -1, "method": "HSE06", "net_spin_μB": 0, "structure": "One In lies 0.64 Å outwards and 0.11 Å sideways from a site of Ge, with 3 S at 2.84 (×2) and 2.87 Å. The sheet bends by 0.2 Å across the cell.", "Bader_charges_e": ["In +0.63"], "one_electron_levels_in_the_gap_eV": {"HSE06": ["0.20: filled, 53% on S, 26% on Ge, 21% on In"], "r²SCAN+rVV10 with spin–orbit coupling": ["0.22 (×2): filled"]}, "charge_correction_eV": 0.66, "nearest_atoms": ["In 0.00 0.00 2.08", "S 0.00 0.61 -0.73", "S -1.90 -1.92 1.21", "S 1.90 -1.92 1.21", "Ge 3.57 -0.29 1.44", "Ge -3.57 -0.29 1.44", "S -1.78 2.98 1.08", "S 1.79 2.98 1.08"]}], "run_times": ["r²SCAN+rVV10 single point in our DFT code (48 atoms): 17 s on 4 vCPUs (AMD EPYC).", "r²SCAN+rVV10 rough relaxations of the search, up to eight in turn, in our DFT code, 16 runs (48 atoms): 57 to 2,583 s each on 4 vCPUs (AMD EPYC, Intel Xeon).", "relaxations with a learned potential, and not DFT (48 atoms): 9 s on one shared H100.", "relaxations with the learned potential PET-MAD, and not DFT (48 atoms): 76 s on 16 vCPUs (AMD EPYC).", "r²SCAN+rVV10 single point in our DFT code, 5 runs (100 atoms): 28 to 90 s each on 16 vCPUs (AMD EPYC, Intel Xeon).", "r²SCAN+rVV10 relaxation in our DFT code, 6 runs (100 atoms): 87 to 176 s each on 16 vCPUs (AMD EPYC, Intel Xeon).", "HSE06 single point in our DFT code (100 atoms): 12 s on one H200.", "HSE06 relaxation in our DFT code, 7 runs (100 atoms): 112 to 386 s each on 16 vCPUs (AMD EPYC, Intel Xeon).", "HSE06 search for a lower electronic state in our DFT code, 3 runs (100 atoms): 22 to 26 s each on one H200.", "r²SCAN+rVV10 search for a lower electronic state in our DFT code, 3 runs (100 atoms): 86 to 194 s each on 16 vCPUs (AMD EPYC, Intel Xeon).", "screened hybrid single point in our DFT code (100 atoms): 23 s on one H200.", "screened hybrid single point with a search for a lower electronic state in our DFT code, 3 runs (100 atoms): 29 to 64 s each on one H200.", "rev-vdW-DF2 single point in our DFT code (100 atoms): 49 s on 16 vCPUs (Intel Xeon).", "rev-vdW-DF2 relaxation with a search for a lower electronic state in our DFT code, 3 runs (100 atoms): 66 to 301 s each on 16 vCPUs (AMD EPYC, Intel Xeon).", "r²SCAN+rVV10 spin–orbit single point in our DFT code (100 atoms): 9 s on one H200.", "r²SCAN+rVV10 spin–orbit single point with a search for a lower electronic state in our DFT code, 3 runs (100 atoms): 9 to 21 s each on one H200."]}